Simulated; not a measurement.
{"formula": "HgSO4", "space_group": "Pmn2_1", "property": "elastic stiffness", "method": {"name": "r²SCAN, from the stresses under strains of about 1% with the atoms relaxed, at 0 K", "program": "dft", "known_error": "In our tests of r²SCAN on semiconductors and insulators without moments, the bulk modulus was typically 6% from the measured one (167 crystals), and the shear modulus 4%, mostly too high (57)."}, "notes": ["The constants are the independent ones, in Voigt's notation, with x along a and y in the plane of a and b.", "The first three moduli are a polycrystal's, as Hill's means of Reuss's and Voigt's bounds, and they give the sound speeds and the Debye temperature. The hydrostatic bulk modulus is a single crystal's, in the limit of zero pressure. The minimum conductivity is Cahill's estimate of what vibrations alone would carry in the same solid fully disordered, at high temperature, and isn't the crystal's.", "An elastically stable crystal can still have unstable vibrations.", "The values leave out spin–orbit coupling.", "The remaining notes are on the crystal's structure and ground state.", "The gap in r²SCAN is typically 20 to 30% too narrow, by our tests."], "values": {"bulk_modulus_GPa": 71.1, "shear_modulus_GPa": 21.1, "young_modulus_GPa": 57.6, "poisson_ratio": 0.36, "elastically_stable": true, "elastic_constants_GPa": {"C11": 164, "C12": 60.8, "C13": 69.1, "C22": 86.4, "C23": 41.8, "C33": 93.9, "C44": 23.1, "C55": 15.2, "C66": 15.3}, "density_g_per_cm3": 6.39, "hydrostatic_bulk_modulus_GPa": 65.7, "bulk_modulus_bounds_GPa": [65.7, 76.4], "shear_modulus_bounds_GPa": [20.0, 22.2], "universal_anisotropy_index": 0.73, "bulk_over_shear_modulus": 3.37, "young_moduli_along_x_y_z_GPa": [99.7, 59.8, 60.7], "linear_compressibilities_along_x_y_z_per_TPa": [0.18, 8.1, 6.91], "longitudinal_sound_speed_km_per_s": 3.94, "transverse_sound_speed_km_per_s": 1.82, "mean_sound_speed_km_per_s": 2.05, "debye_temperature_K": 260, "minimum_lattice_thermal_conductivity_W_per_m_K": 0.77}, "measured": ["Measured: density 6.47 g/cm³.", "Measured: density 6.47 g/cm³ (orthorhombic, 298 K)."], "structure": {"cell": {"a": 6.627, "b": 4.797, "c": 4.849}, "sites": [["Hg", "2a", 0, 0.1758, 0], ["S", "2a", 0, 0.6768, 0.4889], ["O", "2a", 0, 0.3734, 0.4345], ["O", "2a", 0, 0.7145, 0.7909], ["O", "4b", 0.1775, 0.8139, 0.3566]], "relaxed_in": "r²SCAN", "starting_structure": "a measured one from the Crystallography Open Database"}, "ground_state": {"method": "r²SCAN", "program": "dft", "energy_above_hull_meV_per_atom": 0, "magnetic_order": "none"}, "run_times": {"this_property": ["r²SCAN relaxation in a fixed cell for the elastic constants, 6 runs (12 atoms, 120 k-points): from 14 s (1 step) to 2.5 min (6 steps) on 4 vCPUs, summing to 6.0 min.", "r²SCAN relaxation in a fixed cell for the elastic constants (12 atoms, 120 k-points, 6 steps): 10 s on 16 vCPUs (AMD EPYC).", "Together these used 27 vCPU-minutes."]}}